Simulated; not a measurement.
{"formula": "In2GeS4", "space_group": "Pnma", "property": "point defect", "of": {"defect": "S on Ge's site"}, "method": {"name": "HSE06 supercell at one k-point, with the atoms held where r²SCAN left them after a search in PBEsol, and corrected for its size", "program": "VASP 6.6.1, with our DFT code for the band gap and the permittivities, and pydefect 0.10.1 for the correction"}, "notes": ["Charges from +2 to 0 were calculated, in a supercell of 84 atoms whose images lie 11.7 Å apart. There, at one mean-value k-point, away from Γ, VASP relaxed eleven defect structures with PBEsol, and then, with r²SCAN, the best at each charge that the defect held. A relaxation stops, often at its first step in the second functional, once it is predicted to gain under 4 meV more in the first or 8 meV in the second, and that gain is counted. One that runs out of steps may have up to 50 meV left. The size correction (after Kumagai and Oba) uses a static permittivity of 13 to 21 by axis.", "Only the nearest neighbours are listed, so longer bonds may be left out."], "caution": "Some of these results are doubtful; see the notes after them.", "structure": {"cell": {"a": 12.707, "b": 3.891, "c": 12.839}, "sites": [["In", "4c", 0.0711, 0.25, 0.0955], ["In", "4c", 0.1247, 0.25, 0.6371], ["Ge", "4c", 0.3189, 0.25, 0.8662], ["S", "4c", 0.0889, 0.25, 0.4478], ["S", "4c", 0.265, 0.25, 0.1877], ["S", "4c", 0.3803, 0.25, 0.4741], ["S", "4c", 0.4673, 0.25, 0.7421]], "relaxed_in": "r²SCAN", "starting_structure": "a guess, made by putting other elements into another crystal's structure, and relaxing or resizing it with learned potentials"}, "values": {"host_band_gap_eV": 1.29, "stable_charges": [2, 0], "further_charges_may_be_stable": true, "transition_levels": [{"charges": "+2/0", "above_valence_band_eV": 0.29, "below_conduction_band_eV": 1.0}]}, "ground_state": {"method": "r²SCAN", "program": "our DFT code", "energy_above_hull_meV_per_atom": 43, "magnetic_order": "none"}, "notes_on_the_results": {"notes": ["VASP then ran HSE06 on three of the defect's structures and on the perfect cell, with the atoms held. Those are the states that were stable in r²SCAN or might become so, and the hybrid hasn't tested any other charge. The valence-band top is the perfect cell's highest level, moved by r²SCAN's step from its k-point to the true top, and the gap of 1.3 eV is HSE06's by our DFT code.", "As the Fermi level rises through the gap, the defect's charge goes from +2 to 0. (+2/0) lies 0.29 eV above the valence-band top and 1.00 eV below the conduction-band bottom. It takes more than one electron at once (negative U), and there the charge +1 lies 0.37 eV higher. No negative state was found to be stable in the gap.", "Counting from the valence-band top, the study from r²SCAN's energies, in the same gap, has (+2/0) at 0.17 eV.", "At a charge of +2, it has 2 S at 2.07 Å, where Ge had 3 S at 2.47 to 2.50 Å (of which 1 S is now 3.32 Å away), and lies 0.6 Å off the site, and one S atom has moved 0.8 Å away from the defect's site, and two S have formed a bond of 2.09 Å. At a charge of 0, it has 2 S at 2.09 Å, where Ge had 3 S at 2.47 to 2.50 Å (of which 1 S is now 3.41 Å away), and lies 0.9 Å off the site.", "No run was made at a negative charge, since the search stops where PBEsol shows no level of the defect's own for more electrons, so such a state isn't ruled out. That near the valence-band top, and at so high a charge, (+2/0) may not lie in the gap at all, given the error of the correction for the cell's size.", "The remaining notes are on the crystal's structure and ground state.", "At its size, the gap in r²SCAN is typically 20 to 40% too narrow, by our tests, and can be under half the real one."], "on_the_method": {"known_error": "This sort of defect wasn't checked systematically, but donors' levels deeper than 0.1 eV were 0.3 eV from measured ones on average, and anion vacancies' 0.5 eV."}}, "run_times": {"this_property": ["Our DFT code, r²SCAN single point (28 atoms, 20 k-points): 21 s on 4 vCPUs (AMD EPYC).", "Our DFT code, HSE06 single point (28 atoms, 24 k-points): 3.4 min on 32 vCPUs (AMD EPYC).", "Our DFT code, r²SCAN single point with band energies (28 atoms, 32 k-points, bands at 4 k-points): 24 s on 4 vCPUs (AMD EPYC).", "Our DFT code, r²SCAN DFPT Γ-point phonons, permittivity and Born charges with their ground state (28 atoms, 40 k-points, 176-point k-mesh for the density and further k-points of its own for the field's response): 5.3 min on 16 vCPUs (AMD EPYC).", "pydefect, finite-size charge corrections, 12 runs: 2 to 5 s each on 4 vCPUs (Intel Xeon), summing to 39 s.", "Its runs, timed or not, include those on the perfect crystal, and the semilocal search for the defect's structures."]}}